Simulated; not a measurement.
{"formula": "GdOs2Si2", "space_group": "I4/mmm", "property": "orbital make-up of the electronic states", "method": {"name": "r²SCAN, with Löwdin's projections of the states", "program": "our DFT code", "known_error": "In our tests on 61 crystals, our DFT code and VASP agreed within 0.05 eV on a centre and 1 point on a share nine times in ten, but another choice of orbitals often changes a share by 10 to 60% of itself, and typically moves a centre by 0.1 eV, or by 0.3 for an early metal's d and 0.7 for a metal's p."}, "notes": ["Our DFT code projects the states on free atoms' orbitals, made orthogonal by Löwdin's method, and our own script averages over energy, so counts and shares are approximate.", "A shell's centre is the mean energy of the middle 80% of its filled states, over all its element's atoms, and its marks are the means around their 10% and 90% points. Its count includes its share of the bonds, so a formally empty shell has one too.", "r²SCAN puts Gd's filled 4f states about 3 eV too high, and its empty ones too low.", "Energies are from the Fermi level, and states are counted down to −12 eV, or −17 for Gd 5d and Si 3p. A shell may have gaps between its marks, so its centre is a mean and needn't be a level. Weight in a distant band can pull a mark far out, and the centre too.", "Densities of states are of both spins, and are converged to about 5%, except beside narrow peaks and in dips. Those at the Fermi level are averaged over about 0.1 eV, so beside a steep edge they take in its tail.", "The rest of the states lies in shells that aren't named, such as most elements' outer s, or in no orbital, as between the atoms. Most metals' empty p shells aren't projected on, so their neighbours' counts and shares take in part of that weight.", "The d shell of Gd is wide enough to take in part of the neighbours' states, so its weight in the filled states and at the Fermi level can be too high.", "These states are calculated without spin–orbit coupling, which would split Gd 4f and Os 5d.", "The remaining notes are on the crystal's structure and ground state.", "A non-collinear magnetic order, of which none was calculated, may be lower.", "r²SCAN can choose the wrong magnetic order in a metal."], "caution": "The crystal's structure or ground state is in some doubt; see the notes after the results.", "structure": {"cell": {"a": 4.174, "c": 9.679}, "sites": [["Gd", "2a", 0, 0, 0], ["Os", "4d", 0, 0.5, 0.25], ["Si", "4e", 0, 0, 0.3694]], "relaxed_in": "r²SCAN", "starting_structure": "a calculated one from the Materials Project"}, "values": {"filled_shells": {"Gd 5d": {"electrons_per_atom": 2.1, "centre_eV": -2.96, "lower_mark_eV": -8.0, "upper_mark_eV": -0.4}, "Gd 4f": {"electrons_per_atom": 7.1, "centre_eV": -5.04, "lower_mark_eV": -5.1, "upper_mark_eV": -4.9}, "Os 5d": {"electrons_per_atom": 7.2, "centre_eV": -2.68, "lower_mark_eV": -5.6, "upper_mark_eV": -0.7}, "Si 3p": {"electrons_per_atom": 2.8, "centre_eV": -3.95, "lower_mark_eV": -6.7, "upper_mark_eV": -1.5}}, "states_at_the_fermi_level_per_eV_per_atom": 0.54, "mean_states_per_eV_per_atom_in_ranges_from_the_fermi_level": {"−1.5 to 0 eV": 0.75, "−0.3 to 0 eV": 0.61, "0 to 0.3 eV": 0.44, "0 to 1.5 eV": 0.34}, "shares_at_the_fermi_level_percent": {"Os 5d": 54, "Gd 5d": 21, "Si 3p": 12, "Gd 4f": 1, "the rest": 12}, "states_at_the_fermi_level_per_eV_per_atom_of_its_element": {"Gd 5d": 0.58, "Gd 4f": 0.035, "Os 5d": 0.72, "Si 3p": 0.16}}, "ground_state": {"method": "r²SCAN", "program": "our DFT code", "energy_above_hull_meV_per_atom": 0, "magnetic_order": "ferromagnetic", "kind_of_order_is_decided_in_this_method": false}, "notes_on_the_results": {"notes": ["Within 1.5 eV of the Fermi level the density of states, per eV and atom and averaged over about 0.1 eV, is highest (0.96) at −1.30 eV. It stays above half of that from −2.78 to +0.08 eV. Within 1.5 eV of the Fermi level it is lowest (0.27) at +0.85 eV.", "The remaining notes are on the crystal's structure and ground state.", "The magnetic order is undecided, since the lowest states are too close to rank with confidence."]}, "run_times": {"this_property": ["Our DFT code, r²SCAN single point with density of states (5 atoms, 9×9×9 k-mesh, 17×17×17 k-mesh for the density of states, spin-polarised): 19 s on 16 vCPUs (AMD EPYC)."]}}